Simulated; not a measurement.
{"formula": "Dy2SnS5", "space_group": "Pbam", "property": "Mössbauer parameters", "of": {"nucleus": "119Sn"}, "method": {"name": "r²SCAN", "program": "our DFT code", "known_error": "In our tests its isomer shifts missed 27 measured ones by 0.12 mm/s on average, and its splittings were typically a quarter off, and too large for tin(II)."}, "notes": ["The parameters are for atoms at rest. Velocities are for the γ ray of 23.87 keV. The splitting has the sign of eQVzz, for the excited level's tabulated quadrupole moment Q of −132 mb (Stone, IAEA, INDC(NDS)-0833, 2021).", "The isomer shift is against CaSnO₃ or SnO₂, from the density at the nucleus by a straight line that is fitted to the measured shifts of 27 sites. How well it ranks similar crystals hasn't been tested. Any hyperfine field from the 4f moments of Dy is left out.", "Spin–orbit coupling is left out, which can move the gradients at and beside Sn. In our tests it moved some heavy elements' by next to nothing, and Bi's in Bi₂Se₃ by over half.", "The remaining notes are on the crystal's structure and ground state.", "Dy is calculated as trivalent, with its 4f electrons held in the core, so their moment and levels are left out. Its PAW file is pslibrary's, regenerated with an added f projector that was set by agreement with VASP.", "The ground state's values with spin–orbit coupling are our DFT code's without it, plus the changes that VASP finds in r²SCAN, since our DFT code can't add it with our PAW files that hold 4f electrons in the core."], "values": {"sites": {"Sn": {"isomer_shift_mm_per_s": 1.22, "quadrupole_splitting_mm_per_s": -0.28, "Vzz_1e21_V_per_m2": 3.19, "asymmetry": 0.64, "Vzz_axis": "at 67° to its shortest bond (to S)"}}}, "structure": {"cell": {"a": 7.737, "b": 11.321, "c": 3.794}, "sites": [["Dy", "4g", 0.0257, 0.3267, 0], ["Sn", "2b", 0, 0, 0.5], ["S", "2d", 0, 0.5, 0.5], ["S", "4g", 0.1681, 0.0978, 0], ["S", "4h", 0.1778, 0.806, 0.5]], "relaxed_in": "r²SCAN", "starting_structure": "a calculated one from the Materials Project"}, "ground_state": {"method": "r²SCAN", "program": "our DFT code", "energy_above_hull_meV_per_atom": 17, "magnetic_order_without_4f_moments": "none"}, "notes_on_the_results": {"notes": ["By Löwdin's projections, Sn's valence shell holds 1.19 s and 1.96 p electrons, of which the p orbital along the axis of Vzz holds 0.64 electrons, and the two across it 0.66 each on average. These counts move charge from anions to cations, so they compare only between sites with like neighbours, and to about 0.03 electron. In our tests an imbalance of under 0.2 electron followed the gradient poorly. In a few test crystals an s electron was worth about +3.6 mm/s of shift, and a p electron −0.4.", "The remaining notes are on the crystal's structure and ground state.", "At its size, the gap in r²SCAN is typically 20 to 40% too narrow, by our tests, and can be under half the real one."]}, "run_times": {"this_property": ["Our DFT code, r²SCAN single point with electric field gradients (16 atoms, 120 k-points): 17 s on 4 vCPUs (AMD EPYC).", "Our DFT code, r²SCAN single point (16 atoms, 120 k-points): 26 s on 4 vCPUs (AMD EPYC).", "Together these used 2.9 vCPU-minutes."]}}